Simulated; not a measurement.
{"series": "Exchange of hydroxide, oxide or water for HF, to give Hf(IV) with n × fluoride, at a net charge of 0", "what_changes": "the number of ligands, n", "about": "These values are gathered from the members' own records, and the series may have further members that aren't given here. A pair of members is compared in the methods that have both. The methods disagree on it if two put it in opposite orders, each by more than any stated margin, and it's otherwise too close to tell if one is within that margin. Signs are counted likewise. A percentage is null where the mean size is within the margin. Agreement between methods doesn't show that they're right.", "quantities": [{"quantity": "log₁₀ K of exchange, with 12 outer waters", "methods_and_checks": ["Single points in def2-TZVPD and SMD water, with any CCSD(T) in a local approximation (DLPNO) and near its basis limit, on B3LYP-D4's structures and vibrations of the lowest forms that a learned potential proposed, at 25 °C. Any CCSD(T) has ωB97M-V's outer waters. All methods share their arrangements, which scatter by about 6 kJ/mol a solute, so small differences between members may be chance. We found too few measured constants of this sort to check it. As a rough guide, this is the check of our binding constants. Against 553 binding constants that were measured, or follow from measured constants, ωB97M-V's values with 12 outer waters were 2.5 powers of ten off on average (50% of their mean size), with a mean error of +1.8."], "members": [{"member": "n = 1", "note": "[Hf(OH)₄(H₂O)₂] + HF ⇌ [HfF(OH)₃(H₂O)₃].", "ωB97M-V": 8.0, "PBE0-D3(BJ)": 5.4, "r²SCAN-D4": 7.3}, {"member": "n = 2", "note": "[HfF(OH)₃(H₂O)₃] + HF ⇌ [HfF₂(OH)₂(H₂O)₂] + 2 H₂O.", "ωB97M-V": 6.7, "PBE0-D3(BJ)": 8.2, "r²SCAN-D4": 5.1}, {"member": "n = 3", "note": "[HfF₂(OH)₂(H₂O)₂] + HF ⇌ [HfF₃(OH)(H₂O)₂] + H₂O.", "ωB97M-V": 10.1, "PBE0-D3(BJ)": 9.3, "r²SCAN-D4": 8.7, "CCSD(T)": 10.3}, {"member": "n = 4", "note": "[HfF₃(OH)(H₂O)₂] + HF + H₂O ⇌ [HfF₄(H₂O)₄].", "ωB97M-V": 5.9, "PBE0-D3(BJ)": 0.5, "r²SCAN-D4": 3.7, "CCSD(T)": 4.0}], "agreement": {"margin": 0.5, "all methods": {"on_each_member's_sign": {"agree": 3, "disagree": 0, "too_close_to_tell": 1}, "on_each_pair's_order": {"agree": 5, "disagree": 1}}, "PBE0-D3(BJ) against ωB97M-V": {"on_each_member's_sign": {"agree": 3, "disagree": 0, "too_close_to_tell": 1}, "on_each_pair's_order": {"agree": 5, "disagree": 1}, "mean_difference": -1.82, "mean_absolute_difference_as_percent_of_the_mean_size": 33.6, "mean_absolute_difference_in_changes_between_members_as_percent_of_their_mean_size": 161.9}, "r²SCAN-D4 against ωB97M-V": {"on_each_member's_sign": {"agree": 4, "disagree": 0}, "on_each_pair's_order": {"agree": 6, "disagree": 0}, "mean_difference": -1.48, "mean_absolute_difference_as_percent_of_the_mean_size": 19.2, "mean_absolute_difference_in_changes_between_members_as_percent_of_their_mean_size": 33.8}, "CCSD(T) against ωB97M-V": {"on_each_member's_sign": {"agree": 2, "disagree": 0}, "on_each_pair's_order": {"agree": 1, "disagree": 0}, "mean_difference": -0.85, "mean_absolute_difference_as_percent_of_the_mean_size": 13.1, "mean_absolute_difference_in_changes_between_members_as_percent_of_their_mean_size": 50.0}}}, {"quantity": "log₁₀ K of exchange, with no outer waters", "methods_and_checks": ["Single points in def2-TZVPD and SMD water, with any CCSD(T) in a local approximation (DLPNO) and near its basis limit, on B3LYP-D4's structures and vibrations of the lowest forms that a learned potential proposed, at 25 °C. Each species' form was chosen by ωB97M-V, allowing for outer waters, and so needn't be its lowest without them, or in another method. We found too few measured constants of this sort to check it. As a rough guide, this is the check of our binding constants. Against 553 binding constants that were measured, or follow from measured constants, ωB97M-V's values with no outer waters were 9.3 powers of ten off on average (185% of their mean size), with a mean error of +9.3."], "members": [{"member": "n = 1", "note": "[Hf(OH)₄(H₂O)₂] + HF ⇌ [HfF(OH)₃(H₂O)₂] + H₂O.", "ωB97M-V": 12.3, "PBE0-D3(BJ)": 12.1, "r²SCAN-D4": 12.6, "LC-ωPBE-D3(BJ)": 12.7, "CCSD(T)": 12.1}, {"member": "n = 2", "note": "[HfF(OH)₃(H₂O)₂] + HF ⇌ [HfF₂(OH)₂(H₂O)₂] + H₂O.", "ωB97M-V": 11.2, "PBE0-D3(BJ)": 11.0, "r²SCAN-D4": 11.5, "LC-ωPBE-D3(BJ)": 11.6, "CCSD(T)": 11.1}, {"member": "n = 3", "note": "[HfF₂(OH)₂(H₂O)₂] + HF ⇌ [HfF₃(OH)(H₂O)₂] + H₂O.", "ωB97M-V": 10.0, "PBE0-D3(BJ)": 9.9, "r²SCAN-D4": 10.4, "LC-ωPBE-D3(BJ)": 10.6, "CCSD(T)": 10.2}, {"member": "n = 4", "note": "[HfF₃(OH)(H₂O)₂] + HF + H₂O ⇌ [HfF₄(H₂O)₄].", "ωB97M-V": 5.7, "PBE0-D3(BJ)": 3.1, "r²SCAN-D4": 6.5, "LC-ωPBE-D3(BJ)": 3.5, "CCSD(T)": 3.8}], "agreement": {"margin": 0.5, "all methods": {"on_each_member's_sign": {"agree": 4, "disagree": 0}, "on_each_pair's_order": {"agree": 6, "disagree": 0}}, "PBE0-D3(BJ) against ωB97M-V": {"on_each_member's_sign": {"agree": 4, "disagree": 0}, "on_each_pair's_order": {"agree": 6, "disagree": 0}, "mean_difference": -0.775, "mean_absolute_difference_as_percent_of_the_mean_size": 7.9, "mean_absolute_difference_in_changes_between_members_as_percent_of_their_mean_size": 35.7}, "r²SCAN-D4 against ωB97M-V": {"on_each_member's_sign": {"agree": 4, "disagree": 0}, "on_each_pair's_order": {"agree": 6, "disagree": 0}, "mean_difference": 0.45, "mean_absolute_difference_as_percent_of_the_mean_size": 4.6, "mean_absolute_difference_in_changes_between_members_as_percent_of_their_mean_size": 7.6}, "LC-ωPBE-D3(BJ) against ωB97M-V": {"on_each_member's_sign": {"agree": 4, "disagree": 0}, "on_each_pair's_order": {"agree": 6, "disagree": 0}, "mean_difference": -0.2, "mean_absolute_difference_as_percent_of_the_mean_size": 9.2, "mean_absolute_difference_in_changes_between_members_as_percent_of_their_mean_size": 40.0}, "CCSD(T) against ωB97M-V": {"on_each_member's_sign": {"agree": 4, "disagree": 0}, "on_each_pair's_order": {"agree": 6, "disagree": 0}, "mean_difference": -0.5, "mean_absolute_difference_as_percent_of_the_mean_size": 6.1, "mean_absolute_difference_in_changes_between_members_as_percent_of_their_mean_size": 30.5}}}, {"quantity": "the product's shortest bond from the centre to that ligand, in Å", "methods_and_checks": ["B3LYP-D4 in C-PCM water, with no outer waters. Each species' form was chosen by ωB97M-V, allowing for outer waters, and so needn't be its lowest without them, or in another method."], "members": [{"member": "n = 1", "note": "In [HfF(OH)₃(H₂O)₂].", "B3LYP-D4": 2.019}, {"member": "n = 2", "note": "In [HfF₂(OH)₂(H₂O)₂].", "B3LYP-D4": 2.009}, {"member": "n = 3", "note": "In [HfF₃(OH)(H₂O)₂].", "B3LYP-D4": 1.98}, {"member": "n = 4", "note": "In [HfF₄(H₂O)₄].", "B3LYP-D4": 2.015}]}]}